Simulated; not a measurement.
{"formula": "Ac3SbS6", "space_group": "Cmc2_1", "property": "relaxed structure and formation energy", "method": {"name": "r²SCAN+rVV10", "program": "dft", "known_error": "On compounds with a large volume per atom in our tests, it missed measured formation enthalpies by 0.06 eV per atom and volumes by 1.7% on average."}, "notes": ["The values with spin–orbit coupling rest on a further run, with no atom moved. All the others leave it out.", "The hull is built from a list of measured and predicted phases of these elements, in the same method. Most of those were relaxed by a learned potential and then loosely by DFT, which in a few left the potential's cell as it was.", "A label such as Ac1 counts that element's sites, in the structure's order.", "The formation energy is relative to fcc Ac, rhombohedral Sb and orthorhombic S₈.", "Our list of phases has no other structure of this formula, so none was compared.", "Actinium has no stable isotope, so this crystal is radioactive.", "The gap in r²SCAN+rVV10 is typically 20 to 30% too narrow, by our tests."], "values": {"formation_energy_eV_per_atom": -1.957, "energy_above_hull_meV_per_atom": 40, "cohesive_energy_eV_per_atom": 5.23, "band_gap_eV": 1.75, "gap_is_direct": false, "least_direct_gap_eV": 1.86, "density_g_per_cm3": 5.6, "volume_Å3_per_atom": 29.53, "magnetic_order": "none", "formation_energy_with_spin_orbit_eV_per_atom": -1.95, "band_gap_with_spin_orbit_eV": 1.73, "least_direct_gap_with_spin_orbit_eV": 1.83, "dimensions_of_bonding": 3, "is_polar": true, "nearest_neighbours_Å": {"Sb–S": 2.48, "Ac–S": 2.91}, "neighbours": {"Ac1 and Ac2": "7 S at 2.91 to 3.29 Å", "Sb": "4 S (2 at 2.48, 1 at 2.74 and 1 at 2.80 Å) [SbS₄, with angles of 93, 96, 109 and 143°; 1 more S at 3.36 Å]", "S1": "1 Sb at 2.80 Å and 3 Ac (1 at 2.95 and 2 at 3.02 Å)", "S2": "1 Sb at 2.74 Å and 4 Ac (2 at 3.05 and 2 at 3.29 Å)", "S3": "1 Sb at 2.48 Å and 3 Ac (1 at 3.04, 1 at 3.11 and 1 at 3.19 Å)", "S4": "4 Ac at 2.91 to 3.01 Å"}, "lowest_mixture_of_other_formulas": [{"formula": "Ac2S3", "space_group": "Pnma", "share_of_atoms": 0.75, "formation_energy_eV_per_atom": -2.557, "structure_is_by_analogy": true}, {"formula": "Sb2S3", "space_group": "Pnma", "share_of_atoms": 0.25, "formation_energy_eV_per_atom": -0.319, "structure_is_from": "the Materials Project"}], "energy_above_that_mixture_meV_per_atom": 40}, "structure": {"cell": {"a": 11.414, "b": 14.275, "c": 7.249}, "sites": [["Ac", "4a", 0, 0.1011, 0], ["Ac", "8b", 0.1866, 0.3963, 0.0735], ["Sb", "4a", 0, 0.3281, 0.6031], ["S", "4a", 0, 0.2704, 0.2338], ["S", "4a", 0, 0.4831, 0.8258], ["S", "8b", 0.1576, 0.2443, 0.7705], ["S", "8b", 0.1632, 0.0213, 0.2853]], "relaxed_in": "r²SCAN+rVV10", "before_relaxation": {"source": "a calculated one from the Alexandria database", "space_group": "Cmc2_1", "cell": {"a": 11.488, "b": 14.355, "c": 7.32}, "sites": [["Ac", "4a", 0, 0.1017, 0], ["Ac", "8b", 0.1878, 0.396, 0.0656], ["Sb", "4a", 0, 0.3276, 0.6036], ["S", "4a", 0, 0.2743, 0.222], ["S", "4a", 0, 0.4808, 0.8189], ["S", "8b", 0.1584, 0.2434, 0.7691], ["S", "8b", 0.1626, 0.0188, 0.2816]]}}, "notes_on_the_results": {"notes": ["DFT reaches this structure both by itself and after a learned potential has taken the relaxation's first steps. No distortion of lower symmetry was looked for, except any that an order of spins or orbitals brings, so the crystal may be unstable against one.", "Through its 7 S, Ac1 shares edges with 8 Ac and 1 Sb, and corners with 2 Ac and 1 Sb. Through its 7 S, Ac2 shares a face with 1 Ac, edges with 5 Ac and 1 Sb, and corners with 5 Ac and 3 Sb. Through its 4 S, Sb shares edges with 3 Ac, and corners with 7 Ac.", "No moments survive from a start with parallel spins.", "The band gap is indirect, from the zone-boundary point k = (0.5, 0.5, 0) to a point near k = (0, 0, 0.25). The least direct gap lies at Γ. Here k is in the reciprocal axes of the conventional cell."]}, "run_times": {"relaxation_and_ground_state": ["The learned potential PET-MAD, first guess at the structure, which DFT may not use (20 atoms): 16 s on 4 vCPUs (Intel Xeon).", "r²SCAN+rVV10 single point, 3 runs (20 atoms, 16 k-points): from 68 s to 4.0 min (spin-polarised) on 4 vCPUs (Intel Xeon), summing to 8.8 min.", "r²SCAN+rVV10 single point (20 atoms, 64 k-points): 37 s on 16 vCPUs (Intel Xeon).", "r²SCAN+rVV10 relaxation, 2 runs (20 atoms, 16 k-points): 1.7 min (4 steps) and 2.8 min (10 steps) on 16 vCPUs (Intel Xeon).", "r²SCAN+rVV10 single point with band energies, 2 runs (20 atoms, 16 k-points): 59 s (bands at 34 k-points) and 61 s (bands at 47 k-points) on 16 vCPUs (Intel Xeon).", "r²SCAN+rVV10+SOC single point with band energies (20 atoms, 16 k-points, bands at 12 k-points): 4.3 min on 16 vCPUs (Intel Xeon).", "Together these used 3.7 vCPU-hours."]}}